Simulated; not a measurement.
{"step": "Ni(tmeda)Cl2* + AlH3* → Ni(tmeda)Cl* + AlH3Cl*", "abbreviations": {"tmeda": "tetramethylethylenediamine, C6H16N2"}, "face": "Ni₂Al₃(10-11)", "about": "Part of a network of reactions for the thermal atomic layer deposition of Ni2Al3 on itself. The slab was cut from the crystal at rev-vdW-DF2's lattice (a = 4.023, c = 4.895 Å), and is 8.5 Å thick, with its lowest 56% of atoms held and Al outermost. In rev-vdW-DF2 it had the lowest surface energy of 27 endings of 9 low-index faces that aren't polar, each in its smallest cell, at chemical potentials midway between those of the film's equilibria with its two neighbouring solids. In rev-vdW-DF2's tests of this slab with Cl, CO and an adatom, a finer k-mesh than the energies' moved an energy of adsorption by up to 0.01 eV (0.9%), a wider cell (where the site was the same) by 0.01 eV (0.9%), and more held layers by 0.04 eV (2.9%), where the percentages are of those energies' mean size.", "method": "Plane-wave PAW DFT in our DFT code. rev-vdW-DF2 made the structures and vibrations, from starts that learned potentials proposed, and r²SCAN+rVV10, optB88-vdW and RPBE are single points on those structures. optB88-vdW is close kin to rev-vdW-DF2, so their agreement shows little, and RPBE has no dispersion, so it binds large fragments too weakly. A star marks what is adsorbed. Each fragment is alone in its cell on a clean face, where a film that grows is crowded and rough. Energies are electronic, with no zero-point energy unless they say so. The slab is Al96Ni48, with its lowest 80 atoms held, in a cell of 1.93 nm² by 27.5 Å, with a dipole correction. Its k-mesh is 2×2 shifted for structures and 3×3 for energies, which are extrapolated from a Gaussian smearing of 0.2 eV. Each energy had a search for lower electronic states. rev-vdW-DF2's also tested for a magnet, and the other methods have spin only where it found one. Wavenumbers are with the slab held still, so by the reduced mass the stretch of a bond to one of its atoms is too low, by up to about half where that atom is much the lighter. Reactants and products are each at their lowest found, and apart, from runs that aren't among those timed here. For a metal complex that any cycle doses, a whole silane, H2, O2, O3 and N2O, that is only among the forms in which it lands from the gas. Atoms count as bonded within 1.22 times the sum of their covalent radii plus 0.1 Å, and hollows of different stacking aren't told apart.", "search": "The learned potential PET-MAD began 18 scans and 40 guesses with the bonds half made, and refined the lowest, which it also tried at 24 other places. Another learned potential climbed from 32 copies of the lowest tops. DFT tried 2 of the lowest paths, and a lower one may exist. Moves between sites and conformers are taken to be faster than the step. One calculator jumped between all these structures, which is the likely cause of any warning on its trajectory's energy.", "known_errors": ["Against 15 barriers of small molecules on Ru, Rh, Ir and NiAl, derived from measurements (three are those of functionals that match molecular beams, one of them RPBE), the mean absolute error was 0.41 eV (46% of the mean size) in rev-vdW-DF2, 0.50 (55%) in r²SCAN+rVV10, 0.35 (39%) in optB88-vdW and 0.16 (18%) in RPBE. On average rev-vdW-DF2 put the 7 from the gas 0.56 eV (77%) too low, the 5 splittings on the surface 0.29 eV (31%) too low and the 3 recombinations 0.28 eV (22%) too high. In rev-vdW-DF2, 29 differences between them of over 0.2 eV (0.87 on average) were 58% off, and 86% had the right sign. So rev-vdW-DF2 missed our pass mark (0.2 eV and 25%, with differences under 50% off and 85% right in sign). RPBE met it. Trends between faces are barely tested. No measured case had a halogen, a precursor or a large ligand, or was on Mo or a silicide.", "In all 26 whole reactions that were checked against tabulated enthalpies (of metal halides, carbonyls and RuO₄), all four methods put the way from the gaseous precursor to the film too far uphill, by a mean 1.6 to 1.9 eV a molecule (47% to 57% of the mean size). Their spread doesn't show this error, and how it's shared among the steps is unknown.", "A random 162 steps were searched again on PET-MAD alone, about three times as hard and from another seed. In rev-vdW-DF2 its top was over 0.1 eV lower (about 14% of a typical barrier) in 24, and that much higher in 11. Only 10 of the lower ones were converged saddles that lead to the products, and those were at most 0.5 eV lower.", "As a test of the program alone, VASP made r²SCAN+rVV10 single points on the same structures for 1099 steps of smaller fragments without spin. Its barriers differed from our DFT code's by a mean 0.004 eV (0.6% of their mean size), and by at most 0.03."], "outcome": "The top is a saddle that was converged on DFT's forces, with a negative curvature along its mode. DFT relaxations from its two sides gave the structures before and after it. Those could stop at 0.05 eV/Å, so either may be a shelf and no true minimum. The Ni–Cl distance is already 2.73 Å in the minimum before this saddle, which is past what counts as a bond. ", "top_above_the_reactants_eV": {"rev-vdW-DF2": 0.62, "r²SCAN+rVV10": 0.73, "optB88-vdW": 0.6, "RPBE": 0.59, "range": "0.14 eV, 22% of their mean size (0.13 eV without RPBE)"}, "reaction_energy_eV": {"rev-vdW-DF2": -0.4, "r²SCAN+rVV10": -0.51, "optB88-vdW": -0.39, "RPBE": -0.73, "range": "0.34 eV, 67% of their mean size (0.12 eV without RPBE)", "signs": "agree"}, "rates": {"about": "By transition-state theory, at kT/h over the highest in free energy of the top and the two sides, with no tunnelling, diffusion or count of equivalent paths. Where two fragments meet, a constant is per site, and is to be multiplied by both coverages. The adsorbate's atoms vibrate harmonically on a rigid slab, with imaginary modes and those under 50 cm⁻¹ raised to that, which understates the entropy of what is loosely bound.", "°C": [200, 300, 400], "forward": {"rev-vdW-DF2_zero_point_change_to_the_top_eV": -0.01, "rev-vdW-DF2_prefactor_over_the_top_at_300_°C_per_s": "6.2e+12", "log10_rate_constant_per_s": {"rev-vdW-DF2": [6.3, 7.5, 8.3], "r²SCAN+rVV10": [5.1, 6.5, 7.4], "optB88-vdW": [6.5, 7.6, 8.4], "RPBE": [6.6, 7.7, 8.5], "range": [1.5, 1.2, 1.1], "range_without_RPBE": [1.4, 1.1, 1.0]}}, "backward": {"rev-vdW-DF2_zero_point_change_to_the_top_eV": -0.07, "rev-vdW-DF2_prefactor_over_the_top_at_300_°C_per_s": "3.0e+12", "log10_rate_constant_per_s": {"rev-vdW-DF2": [2.4, 4.2, 5.5], "r²SCAN+rVV10": [-0.1, 2.1, 3.7], "optB88-vdW": [2.7, 4.4, 5.7], "RPBE": [-0.9, 1.5, 3.2], "range": [3.6, 2.9, 2.5], "range_without_RPBE": [2.8, 2.3, 2.0]}}}, "in_rev-vdW-DF2": {"apart": {"Ni(tmeda)Cl2*": "Ni to 4 Al; N to 1 Al; Cl to 1 Al (×2)", "AlH3*": "Al to 4 Al and 1 Ni; H to 1 Al (×3)", "AlH3Cl*": "Al to 4 Al; H to 1 Al (×3)", "Ni(tmeda)Cl*": "Ni to 4 Al; N to 1 Al; Cl to 1 Al"}, "along_the_path": {"before": {"eV_against_the_top_on_the_structures_mesh": -0.03, "parting_Ni1–Cl26_Å": 2.73, "forming_Cl26–Al28_Å": 3.97, "bonded": "Ni to 4 Al and 1 Ni; N to 1 Al; Cl to 1 Al (×2); Al to 4 Al; H to 1 Al (×2)"}, "top": {"eV_against_the_top_on_the_structures_mesh": 0.0, "parting_Ni1–Cl26_Å": 3.25, "forming_Cl26–Al28_Å": 3.49, "bonded": "Ni to 4 Al and 1 Ni; N to 1 Al; Cl to 1 Al (×2); Al to 4 Al; H to 1 Al (×2)"}, "after": {"eV_against_the_top_on_the_structures_mesh": -0.22, "parting_Ni1–Cl26_Å": 4.52, "forming_Cl26–Al28_Å": 2.55, "bonded": "Ni to 4 Al and 1 Ni; N to 1 Al; Cl to 1 Al (×2); Al to 4 Al; H to 1 Al (×2)"}}, "at_the_top": {"bonds_to_the_slab_Å": {"Ni1–Al(s)": [2.35, 2.39, 2.52, 2.71], "Ni1–Ni(s)": [2.71], "N17–Al(s)": [2.38], "Cl26–Al(s)": [2.33], "Cl27–Al(s)": [2.28], "Al28–Al(s)": [2.75, 2.79, 2.8, 2.87], "H30–Al(s)": [1.74], "H31–Al(s)": [1.78]}, "own_bonds_Å": {"Ni1–N6": 2.12, "C2–N6": 1.48, "N6–C7": 1.48, "N6–C11": 1.49, "C11–C14": 1.52, "C14–N17": 1.49, "N17–C18": 1.48, "N17–C22": 1.48, "Ni1–Cl27": 2.4, "Al28–H29": 1.59, "Al28–H30": 1.77, "Al28–H31": 1.74}, "bader_charge_e": -3.41, "bader_charges_e": {"Ni1": -0.79, "C2": 0.29, "N6": -0.92, "C7": 0.28, "C11": 0.29, "C14": 0.28, "N17": -1.05, "C18": 0.28, "C22": 0.29, "Cl26": -0.82, "Cl27": -0.77, "Al28": 1.4}, "work_function_eV": {"clean": 3.88, "with_it": 3.38}, "d_band_centre_of_the_bonded_atoms_when_clean_eV": -2.23, "largest_move_of_a_slab_atom_Å": 0.39, "wavenumbers_cm-1": "40i 59 66 71 76 109 113 121 138 140 157 161 164 165 192 201 212 217 223 242 253 260 282 292 308 321 341 350 405 431 438 444 470 488 520 540 649 779 806 850 967 975 999 1007 1048 1055 1075 1091 1122 1130 1136 1150 1169 1174 1220 1224 1260 1286 1294 1326 1360 1372 1383 1391 1405 1409 1418 1422 1424 1431 1436 1439 1443 1449 1450 1458 1835 2866 2880 2887 2895 2898 2900 2909 2926 2966 2983 2985 3009 3023 3024 3037 3066", "structure_Å": "Ni1 0.00 0.00 1.46; C2 0.22 0.10 4.47; H3 0.77 -0.14 5.40; H4 -0.76 -0.41 4.48; H5 0.04 1.17 4.40; N6 0.99 -0.38 3.29; C7 1.16 -1.85 3.46; H8 1.62 -2.07 4.44; H9 1.81 -2.24 2.66; H10 0.18 -2.34 3.39; C11 2.34 0.23 3.29; H12 2.87 -0.17 2.41; H13 2.88 -0.09 4.20; C14 2.30 1.76 3.21; H15 1.44 2.07 2.59; H16 2.14 2.18 4.22; N17 3.52 2.38 2.63; C18 3.47 3.82 2.98; H19 4.34 4.33 2.56; H20 2.54 4.26 2.58; H21 3.47 3.94 4.08; C22 4.75 1.81 3.22; H23 4.73 1.87 4.32; H24 5.62 2.37 2.85; H25 4.87 0.76 2.91; Cl26 -2.47 -1.94 2.28; Cl27 -1.65 1.49 2.35; Al28 -5.81 -0.96 2.01; H29 -5.81 -1.34 3.55; H30 -7.30 -0.01 1.81; H31 -4.81 0.45 1.77; Ni(s) -0.38 0.04 -1.22; Al(s) 1.33 -1.23 -0.03; Al(s) 1.01 1.54 -0.06; Al(s) -1.42 -1.66 0.23; Al(s) -2.00 1.23 0.11; Al(s) 3.62 2.22 0.26; Al(s) -6.89 -2.72 0.02; Al(s) -4.68 0.64 0.01; Al(s) -7.49 0.04 0.08; Al(s) -4.26 -2.14 0.01"}}, "notes": ["Whatever has over nine atoms other than H is in a wider cell than the rest. Each energy is taken against its own cell's clean slab."], "run_times": ["a search for a fragment's poses with the learned potential PET-MAD (171 atoms): 2,058 s on 16 vCPUs (Intel Xeon).", "a search for a step's saddles with the learned potential PET-MAD (175 atoms): 3,757 s on 16 vCPUs (AMD EPYC).", "rev-vdW-DF2 search for a saddle and its ends in our DFT code, with the learned potential PET-MAD choosing the steps, 6 runs (175 atoms): 418 to 4,328 s each on 16 vCPUs (AMD EPYC, Intel Xeon).", "rev-vdW-DF2 relaxation of a slab in our DFT code (144 atoms): 128 s on 16 vCPUs (Intel Xeon).", "rev-vdW-DF2 single point on a slab in our DFT code, with a search for lower electronic states, 2 runs (144 atoms): 99 to 707 s each on 16 vCPUs (AMD EPYC, Intel Xeon).", "r²SCAN+rVV10 single point on a slab in our DFT code, with a search for lower electronic states, 2 runs (144 to 175 atoms): 380 to 400 s each on 16 vCPUs (AMD EPYC, Intel Xeon).", "optB88-vdW single point on a slab in our DFT code, with a search for lower electronic states, 2 runs (144 to 175 atoms): 102 to 168 s each on 16 vCPUs (AMD EPYC, Intel Xeon).", "RPBE single point on a slab in our DFT code, with a search for lower electronic states, 2 runs (144 to 175 atoms): 76 to 253 s each on 16 vCPUs (AMD EPYC, Intel Xeon).", "searches for saddles and their ends with a learned potential, and not DFT (175 atoms): 40 s on one shared H100.", "a run of our DFT code that needed more memory (175 atoms): 325 s on 16 vCPUs (AMD EPYC).", "rev-vdW-DF2 single point on a slab in our DFT code, with a search for lower electronic states (175 atoms): 265 s on 32 vCPUs (AMD EPYC).", "rev-vdW-DF2 force constants of an adsorbate by finite differences in our DFT code, 6 runs (175 atoms): 995 to 5,738 s each on 16 vCPUs (AMD EPYC, Intel Xeon)."]}